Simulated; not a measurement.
{"formula": "LaIn0.875Sc0.125O3", "space_group": "Pnma", "property": "random alloy", "of": {"alloy": "LaIn1-xScxO3", "x": 0.125}, "method": {"name": "r²SCAN on a special quasirandom cell of 120 atoms, at 0 K and without the entropy of mixing; the gap is HSE06's without spin–orbit coupling, self-consistent on one k-point, plus what a dense mesh adds in the end members, and with degenerate band edges averaged", "program": "The DFT code, and icet 4.0 for the arrangement", "known_error": "In our tests on crystals other than halides to which it gave 4 to 6 eV, HSE06 missed 14 measured band gaps by 0.4 eV on average, nearly always too narrow, and 28 edges of absorption by as much, either way."}, "notes": ["In our tests two codes' mixing energies differed by up to 1.3 meV per atom, which here would be 0.06 eV in the interaction parameter.", "The cell holds only 3 Sc atoms, so it is a rough stand-in for a random alloy, above all for the bowing.", "The distances are means over each shared site's 6 nearest atoms."], "caution": "Some of these results are doubtful; see the notes after them.", "structure": {"cell": {"a": 5.93, "b": 8.232, "c": 5.728}, "sites": [["La", "4c", 0.0522, 0.25, 0.4851], [{"In": 0.875, "Sc": 0.125}, "4a", 0, 0, 0], ["O", "4c", 0.4567, 0.25, 0.611], ["O", "8d", 0.1991, 0.5589, 0.6972]], "relaxed_in": "r²SCAN", "starting_structure": "one between the relaxed LaInO3 and LaScO3, both begun in the structure of LaInO3, which is a measured one from the Crystallography Open Database"}, "values": {"band_gap_eV": 4.65, "band_gap_with_spin_orbit_eV": 4.65, "gap_type": "direct", "valence_top_at": "Γ", "conduction_bottom_at": "Γ", "end_members_gaps_in_this_structure_eV": {"LaInO3": 4.31, "LaScO3": 5.85}, "mixing_energy_meV_per_atom": 0.4, "interaction_parameter_eV_per_shared_site": 0.017, "formation_energy_eV_per_atom": -2.927, "density_g_per_cm3": 6.96, "volume_Å3_per_atom": 13.98, "volume_above_vegards_law_percent": 0.0, "mean_nearest_neighbour_distances_Å": {"In–O": 2.17, "Sc–O": 2.12}}, "ground_state": {"method": "r²SCAN", "program": "dft", "energy_above_hull_meV_per_atom": 0}, "notes_on_the_results": {"notes": ["The gap lies 0.2 eV above the line between the end members', and may be too wide by about as much, since so small a cell lacks the larger clusters that would narrow it. The bowing is in the same doubt.", "The structure is the supercell's average, in LaInO3's symmetry, and the atoms lie up to 0.07 Å from its sites. A learned potential took the relaxation's first steps, and DFT finished it.", "The formation energy is relative to double hcp La, tetragonal In, hcp Sc (ferromagnetic in r²SCAN, unlike the real metal; the moments lower that metal by about 40 meV per Sc atom) and O₂ molecules."]}, "run_times": {"this_property": ["r²SCAN single point (20 atoms, 36 k-points, spin-polarised): 3 s on one H100 GPU.", "r²SCAN single point (20 atoms, 150 k-points): 24 s on 4 vCPUs (Intel Xeon 6975P-C).", "r²SCAN relaxation (20 atoms, 36 k-points, 6 steps): 4 s on one H100 GPU.", "r²SCAN single point with band energies, 2 runs (20 atoms, 36 k-points): 9 s (bands at 4 k-points) and 50 s (bands at 72 k-points) on 4 vCPUs (Intel Xeon).", "The learned potential PET-MAD, first guess at the structure, which DFT may not use (20 atoms): 13 s on 4 vCPUs (Intel Xeon).", "r²SCAN single point, 5 runs (20 atoms): from 12 s (36 k-points, spin-polarised) to 50 s (150 k-points) on 4 vCPUs, summing to 2.0 min.", "r²SCAN relaxation, 3 runs (20 atoms): from 8 s (24 k-points, 2 steps) to 12 s (24 k-points, 6 steps) on 4 vCPUs (AMD EPYC), summing to 32 s.", "r²SCAN relaxation (120 atoms, 2×2×2 k-mesh, 4 steps): 92 s on 16 vCPUs (Intel Xeon).", "r²SCAN single point with band energies, 2 runs: 11 s (20 atoms, 36 k-points, bands at 72 k-points) and 50 s (120 atoms, 1 k-point, bands at 6 k-points) on 16 vCPUs (Intel Xeon).", "r²SCAN single point with band energies, 4 runs (20 atoms): from 10 s (6 k-points, bands at 5 k-points) to 24 s (36 k-points, bands at 15 k-points) on 4 vCPUs (Intel Xeon), summing to 73 s.", "The learned potential PET-MAD, relaxations of the shaken end members, with the choice of their supercell (120 atoms): 44 s on 4 vCPUs (Intel Xeon).", "HSE06 single point with band energies, 4 runs (20 atoms, bands at 5 k-points): from 20 s (24 k-points) to 49 s (6 k-points) on 16 vCPUs (Intel Xeon), summing to 2.0 min.", "icet and the learned potential PET-MAD, search for a special quasirandom structure, and its relaxation to start DFT from (120 atoms): 40 s on 4 vCPUs (Intel Xeon).", "r²SCAN+SOC single point with band energies (20 atoms, 6 k-points, bands at 5 k-points): 7 s on 16 vCPUs (Intel Xeon).", "r²SCAN+SOC single point with band energies (20 atoms, 6 k-points, bands at 5 k-points): 26 s on 4 vCPUs (Intel Xeon).", "HSE06 single point with unfolded bands (120 atoms, 1 k-point, bands at 3 k-points): 39 min on 16 vCPUs (Intel Xeon).", "Together these used 12 vCPU-hours and 6 s of an H100.", "Its runs, timed or not, include those on its pure end members."]}}